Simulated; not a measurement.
{"formula": "La8MgGa2", "space_group": "Immm", "property": "optical response and colour of a metal", "method": {"name": "r²SCAN", "program": "dft", "known_error": "In our tests on 21 metals, its reflectance near 633 nm missed the measured one by 4 percentage points in the median, but by 19 to 28 in copper, TiN and AuAl₂, and in an earlier test by 38 in VN."}, "notes": ["The spectrum is that of independent particles, without local fields or spin–orbit coupling. The free electrons' damping isn't calculated, but taken as 0.1 eV. The transitions between bands are smeared by 0.1 eV, and their lifetimes, which would smooth peaks and dips, are left out.", "A reflectance is a flat surface's at normal incidence, and the colour is that of its mirror reflection in daylight. They and ε are means over polarisations. The film is free-standing and has that mean ε, and the sunlight is AM1.5G. The sphere is far smaller than the wavelength, and a value for a range is a mean over photon energy.", "r²SCAN misplaces the f levels of La, so the transitions from or to them are unreliable.", "The lowest plasmon is taken as the first energy at which ε₁ rises through zero with an ε₂ under 2, or under 5 if that zero is sharp. The strongest peak of energy loss can lie far higher. Over 8 eV ε₁ often grazes zero, so the plasmon can be many eV wide, and another zero could have counted. Its energy hasn't been tested against measurement."], "values": {"unscreened_plasma_energy_of_free_electrons_eV": 2.42, "least_unscreened_plasma_energy_over_polarisations_eV": 2.34, "polarisation_of_plasmon_and_onset": "none, as they are those of the mean ε", "lowest_plasmon_eV": 10.62, "interband_onset_eV": null, "reflectance_percent": {"450 nm": 65, "550 nm": 67, "633 nm": 67, "650 nm": 67}, "permittivity_at_633_nm": {"ε1": -12, "ε2": 25}, "interband_ε2": {"0.5 eV": 96, "0.75 eV": 64, "1 eV": 51, "1.25 eV": 40, "1.5 eV": 35, "2 eV": 24, "3 eV": 9.4, "5 eV": 4.4}, "plasmonic_quality_−ε1/ε2_at_633_nm": 0.48, "colour_CIELAB": {"L*": 86, "a*": -1, "b*": 2, "C*": 2}, "sunlight_absorbed_by_an_opaque_piece_percent": 33, "daylight_through_a_10_nm_film_percent": 20, "width_of_hyperbolic_range_eV": 0.0, "absorption_of_a_small_sphere_in_water_um2_per_um3": {"400 to 700 nm": 16, "700 to 1350 nm": 3.8}, "mean_interband_ε2_from_800_to_2500_nm": 54}, "structure": {"cell": {"a": 5.029, "b": 8.997, "c": 15.369}, "sites": [["La", "4g", 0, 0.336, 0], ["La", "4i", 0, 0, 0.1565], ["La", "8l", 0, 0.2195, 0.3426], ["Mg", "2b", 0, 0.5, 0.5], ["Ga", "4j", 0.5, 0, 0.3034]], "relaxed_in": "r²SCAN", "starting_structure": "a calculated one from the Alexandria database"}, "ground_state": {"method": "r²SCAN", "program": "dft", "energy_above_hull_meV_per_atom": 73, "magnetic_order": "none"}, "notes_on_the_results": {"notes": ["The free electrons' plasma energy is 2.42 eV (2.3 along a, 2.5 along b and 2.5 along c). With the transitions between bands, the lowest plasmon lies at 10.62 eV, where the mean ε₁ rises through zero and ε₂, with the free electrons' part, is 0.51.", "The mean ε₂ of the transitions between bands is already over 1 at 0.3 eV, the lowest energy that is looked at, so no onset is given. A clear window, in which it stays under 1 just above the plasmon, is looked for only where the plasmon lies under 5 eV.", "At 633 nm, depending on the polarisation, it reflects 65% along a, 70% along b and 67% along c, a contrast of 5 points.", "The absorption of a small sphere of it in water has no strong, clear peak between 0.5 and 5 eV, but rises to 121 μm² per μm³ by 5 eV. The sphere's plasmon needs ε₁ near −3.5 and a small ε₂.", "From 1.36 eV to 1.50 eV, ε₁ is negative for one polarisation and positive for another. But to count as hyperbolic it has to be larger in size than ε₂ in both, and no such range is 0.05 eV wide. Within that stretch it comes nearest at 1.44 eV, where ε is 0.73 + 33i along a, −14 + 40i along b and −11 + 37i along c."]}, "run_times": {"this_property": ["r²SCAN single point with independent-particle optics (11 atoms, 192 k-points, 96-point k-mesh for the optics, 253 bands, k·p interpolation between the k-points): 4.6 min on 4 vCPUs (Intel Xeon)."]}}